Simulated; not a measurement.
{"formula": "PbSe2", "space_group": "Pa-3", "property": "surface energy and band edges", "of": {"face": "(1 1 1)", "terminations": ["Pb (out of 4 Pb), with 3 Se at 1.68 Å beneath it as cut", "Se, with 3 Pb (out of 4 Pb) at 0.89 Å and Se at 1.78 Å beneath it as cut"]}, "method": {"name": "r²SCAN+rVV10 on a slab", "program": "dft"}, "notes": ["The cut isn't flat, but goes round some atoms.", "The cut breaks 10.1 Pb–Se (3.06 Å) and 1.1 Se–Se (2.37 Å) bonds per nm², for the two new faces together.", "The slab's two sides differ, so its energy and stress are their means, and any pair of numbers is in the order of the terminations.", "The slab is bare and stoichiometric. A learned potential (PET-OMat) chose its cut.", "The values leave out spin–orbit coupling.", "The remaining notes are on the crystal's structure and ground state.", "The ground state's two gaps alone don't show whether spin–orbit coupling has inverted the bands.", "Without spin–orbit coupling, the gap in r²SCAN+rVV10 of a compound of Pb, Bi or Po can be far wider than the real one, as it is in PbTe and Bi₂Te₃.", "With spin–orbit coupling a gap in r²SCAN+rVV10 is usually too narrow, unless the bands are inverted, so it needn't be nearer the real one than the gap without."], "caution": "Some of these results are doubtful; see the notes after them.", "values": {"mean_surface_energy_J_per_m2": null, "ionisation_energy_eV": null, "electron_affinity_eV": null}, "structure": {"cell": {"a": 7.179}, "sites": [["Pb", "4a", 0, 0, 0], ["Se", "8c", 0.4048, 0.4048, 0.4048]], "relaxed_in": "r²SCAN+rVV10", "starting_structure": "a calculated one from the Open Quantum Materials Database", "slab": {"atoms": 60, "thickness_A": 20.7, "surface_cell": {"a": 10.15, "b": 10.15, "gamma": 60.0}}}, "ground_state": {"method": "r²SCAN+rVV10", "program": "dft", "energy_above_hull_meV_per_atom": 67, "magnetic_order": "none"}, "notes_on_the_results": {"notes": ["As cut, the slab has an electric field inside, from a polar cut or from charge that passes between its sides, and it wasn't relaxed. Another termination of this face needn't have one. Such a field tilts a slab's levels, and makes its energy depend on its thickness. So its figures are unreliable, and none is given as a value.", "The remaining notes are on the crystal's structure and ground state.", "Another structure of this formula, one from the Materials Project in space group I4/mcm, lies 37 meV per atom below the crystal."], "on_the_method": {"known_error": "None applies, since it gives no value."}}, "run_times": {"this_property": ["The learned potential PET-OMat, first guess at the structure, which DFT may not use (12 atoms): 10 s on 4 vCPUs (AMD EPYC).", "The learned potential PET-OMat, screening and relaxations of candidate slabs, 3 runs (at most 128 atoms): from 1.8 min (1 face) to 7.6 min (9 faces) on 16 vCPUs (AMD EPYC), summing to 15 min.", "r²SCAN+rVV10 relaxation in a fixed cell, 7 runs (cell with vacuum): from 28 s (24 atoms, 16 k-points, 4 steps) to 4.2 min (60 atoms, 9 k-points, 10 steps) on 16 vCPUs (AMD EPYC), summing to 13 min.", "r²SCAN+rVV10 single point, 14 runs: from 15 s (36 atoms, 6 k-points, cell with vacuum) to 97 s (60 atoms, 36 k-points, cell with vacuum) on 16 vCPUs (AMD EPYC), summing to 11 min.", "r²SCAN+rVV10 single point, 4 runs: from 11 s (12 atoms, 81 k-points) to 28 s (24 atoms, 9 k-points, cell with vacuum) on 4 vCPUs (AMD EPYC), summing to 70 s.", "r²SCAN+rVV10 single point with band energies, 3 runs (cell with vacuum): from 54 s (36 atoms, 16 k-points, bands at 16 k-points) to 2.7 min (60 atoms, 9 k-points, bands at 14 k-points) on 16 vCPUs (AMD EPYC), summing to 5.6 min.", "r²SCAN+rVV10 single point with band energies (12 atoms, 54 k-points, bands at 1 k-point): 9 s on 4 vCPUs (AMD EPYC).", "HSE06 single point with band energies (12 atoms, 54 k-points, bands at 2 k-points): 39 s on 16 vCPUs (AMD EPYC).", "HSE06 single point, 3 runs (cell with vacuum): from 99 s (24 atoms, 9 k-points) to 2.5 min (36 atoms, 6 k-points) on 16 vCPUs (AMD EPYC), summing to 6.2 min.", "Together these used 14 vCPU-hours.", "These runs were for 5 cuts of its faces together."]}}